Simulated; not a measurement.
{"formula": "Pd3Ag2Al", "space_group": "Cmmm", "property": "orbital make-up of the electronic states", "method": {"name": "r²SCAN, with Löwdin's projections of the states", "program": "our DFT code", "known_error": "In our tests on 61 crystals, our DFT code and VASP agreed within 0.05 eV on a centre and 1 point on a share nine times in ten, but another choice of orbitals often changes a share by 10 to 60% of itself, and typically moves a centre by 0.1 eV, or by 0.3 for an early metal's d and 0.7 for a metal's p."}, "notes": ["Our DFT code projects the states on free atoms' orbitals, made orthogonal by Löwdin's method, and our own script averages over energy, so counts and shares are approximate.", "A shell's centre is the mean energy of the middle 80% of its filled states, over all its element's atoms, and its marks are the means around their 10% and 90% points. Its count includes its share of the bonds, so a formally empty shell has one too.", "Energies are from the Fermi level, and states are counted down to −12 eV, or −17 for Al 3p. A shell may have gaps between its marks, so its centre is a mean and needn't be a level. Weight in a distant band can pull a mark far out, and the centre too.", "Densities of states are of both spins, and are converged to about 5%, except beside narrow peaks and in dips. Those at the Fermi level are averaged over about 0.1 eV, so beside a steep edge they take in its tail.", "The rest of the states lies in shells that aren't named, such as most elements' outer s, or in no orbital, as between the atoms. Most metals' empty p shells aren't projected on, so their neighbours' counts and shares take in part of that weight."], "values": {"filled_shells": {"Pd 4d": {"electrons_per_atom": 9.4, "centre_eV": -2.89, "lower_mark_eV": -5.2, "upper_mark_eV": -1.4}, "Ag 4d": {"electrons_per_atom": 9.8, "centre_eV": -4.49, "lower_mark_eV": -5.7, "upper_mark_eV": -2.4}, "Al 3p": {"electrons_per_atom": 2.1, "centre_eV": -4.1, "lower_mark_eV": -6.6, "upper_mark_eV": -0.8}}, "states_at_the_fermi_level_per_eV_per_atom": 0.23, "mean_states_per_eV_per_atom_in_ranges_from_the_fermi_level": {"−1.5 to 0 eV": 0.56, "−0.3 to 0 eV": 0.24, "0 to 0.3 eV": 0.26, "0 to 1.5 eV": 0.28}, "shares_at_the_fermi_level_percent": {"Pd 4d": 33, "Al 3p": 24, "Ag 4d": 7, "the rest": 36}, "states_at_the_fermi_level_per_eV_per_atom_of_its_element": {"Pd 4d": 0.15, "Ag 4d": 0.051, "Al 3p": 0.33}}, "structure": {"cell": {"a": 4.19, "b": 12.551, "c": 7.031}, "sites": [["Pd", "4k", 0, 0, 0.2637], ["Pd", "8n", 0, 0.326, 0.2789], ["Ag", "2b", 0.5, 0, 0], ["Ag", "2c", 0.5, 0, 0.5], ["Ag", "4i", 0, 0.1666, 0], ["Al", "4j", 0, 0.1604, 0.5]], "relaxed_in": "r²SCAN", "starting_structure": "a calculated one from the Alexandria database"}, "ground_state": {"method": "r²SCAN", "program": "our DFT code", "energy_above_hull_meV_per_atom": 23, "magnetic_order": "none"}, "notes_on_the_results": {"notes": ["Within 1.5 eV of the Fermi level the density of states, per eV and atom and averaged over about 0.1 eV, is highest (1.71) at the lower end of that range. Within 1.5 eV of the Fermi level it is lowest (0.23) at the Fermi level."]}, "run_times": {"this_property": ["Our DFT code, r²SCAN single point with density of states (12 atoms, 405 k-points, 2,890-point k-mesh for the density of states): 53 s on 16 vCPUs (AMD EPYC)."]}}